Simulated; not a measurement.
{"formula": "Hf5Co6Al", "space_group": "Immm", "property": "Bader charges", "method": {"name": "r²SCAN, with Bader's analysis of the density", "program": "our DFT code", "known_error": "In our tests on over 100 crystals, our DFT code's and VASP's mean charges of an element differed by 0.01 e in the median, and by about 0.3 e at most, in perchlorates, where our DFT code's match a calculation with all the electrons."}, "notes": ["A Bader charge is not an oxidation state: in a salt it's usually smaller, and in an alloy it also counts how the atoms share the space.", "Our own script averages the atoms' charges, and gives any maximum of the density on a bond between two like atoms of a non-metal or metalloid to those atoms.", "Electrons between the atoms, as in an electride, count as an atom's unless the density has a maximum there.", "The values leave out spin–orbit coupling.", "The remaining notes are on the crystal's structure and ground state.", "r²SCAN puts the magnetic metals Cr, Fe and Co too low in energy beside many of their compounds, so one that has been made can seem unstable, most of all where that element is among its competing phases.", "r²SCAN can give a metal moments that are too large, or that the real one lacks, and can choose the wrong order."], "values": {"mean_charges_e": {"Hf": 1.41, "Co": -1.34, "Al": 0.98}, "mean_basin_volumes_Å3": {"Hf": 13.6, "Co": 17.3, "Al": 10.7}}, "structure": {"cell": {"a": 4.409, "b": 6.251, "c": 13.248}, "sites": [["Hf", "2a", 0, 0, 0], ["Hf", "4i", 0, 0, 0.3408], ["Hf", "4j", 0.5, 0, 0.169], ["Co", "4h", 0, 0.2545, 0.5], ["Co", "8l", 0, 0.2492, 0.1666], ["Al", "2d", 0.5, 0, 0.5]], "relaxed_in": "r²SCAN", "starting_structure": "a calculated one from the Alexandria database"}, "ground_state": {"method": "r²SCAN", "program": "our DFT code", "energy_above_hull_meV_per_atom": 26, "magnetic_order": "ferromagnetic"}, "run_times": {"this_property": ["Our DFT code, r²SCAN single point with Bader charges (12 atoms, 480 k-points, spin-polarised): 3.0 min on 16 vCPUs (Intel Xeon)."]}}